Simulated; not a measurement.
{"material": "amorphous SiO₂/largely crystalline HfO₂ with an oxide layer of 75% V and 25% Y", "family": "dipole layers between amorphous silica and largely crystalline hafnia", "design": {"dopant": "V", "codopant": "Y", "share": 25}, "added_cations_1e14_per_cm2": {"V": 5.44, "Y": 1.81}, "method": "Learned potentials made this structure. NEP89 quenched the two films, and PET-MAD relaxed them, and then, with every mass set to 25 u, melted the middle of the stack at 5000 K, held it at 3200 K for 4.5 ps, cooled it to 1400 K in 9 ps and then to 100 K, and relaxed it. r²SCAN at 500 eV (PAW, Γ point, dipole correction) then relaxed it for up to 12 steps, towards 0.12 eV/Å. Atoms tagged 0 stayed where the potentials put them, and those tagged 2 moved as one body. The undoped stacks' and crystalline oxides' values were calculated beforehand in the DFT code, with the same PAW files. A threshold shift is the vacuum step of a blank, which is the same stack with a layer of HfO₂, less this stack's.", "check_against_measurements": "This method missed its check: for six elements, differences between mean shifts were 0.32 V off, where 0.25 was allowed and predicting no change gives 0.44. That supports a large change's direction, and not its size. The other quantities are unchecked. No measured shift was compared for V. Measured with Y alone, in other stacks: −0.14 V for 0.1 nm of its oxide, and −0.22 V for 0.7 nm (Zheng et al., IEEE Transactions on Electron Devices, 2022).", "limits": "There is no silicon channel, gate metal or fixed charge, and the layer was put at the interface by hand. The potentials have no explicit long-range electrostatics. PET-MAD's energies favour large dipoles more than r²SCAN's do, so it probably exaggerates differences between layers. The slab's free faces can set its gap. The melt's height is fixed by an assumed volume for each oxide, which the added thickness mostly repeats.", "note": "This is one small glass. Its step scatters from glass to glass by 0.6 to 1.2 V, depending on the layer, so only the mean of many is a prediction. A state's shares are as the DFT code divides it among the atoms, and another division would give other shares.", "zero_of_the_shifts": "The blank only adds HfO₂ to HfO₂, which should shift nothing, yet its vacuum step lies 0.26 ± 0.05 V from that of the stack with no layer, for an unknown cause. So the zero of these shifts is unsure by about that much, and those from the blank were mostly more negative than the measured ones.", "threshold_shift_of_all_cells_V": {"mean": -0.318, "standard_error": 0.074, "cells": 126, "mean_from_the_stack_with_no_layer": -0.05}, "r2SCAN": {"vacuum_step_hafnia_less_silica_eV": -0.68, "slab_gap_eV": 2.175, "highest_filled_state_shares": {"O": 0.96, "Si": 0.0, "Hf": 0.04, "V": 0.0, "Y": 0.0}, "lowest_empty_state_shares": {"O": 0.28, "Si": 0.0, "Hf": 0.03, "V": 0.69, "Y": 0.0}, "threshold_shift_V": -0.327, "largest_force_left_eV_per_angstrom": 0.115, "dopants": {"V": {"effective_coordination_number": 3.86, "oxygen_bond_angstrom": 1.711, "share_of_its_oxygens_on_Si": 0.14, "share_of_its_oxygens_on_Hf": 0.64}, "Y": {"effective_coordination_number": 6.11, "oxygen_bond_angstrom": 2.284, "share_of_its_oxygens_on_Si": 0.5, "share_of_its_oxygens_on_Hf": 0.43}}, "Si_O_Si_bridges": 44, "oxygens_on_one_Si": 8, "O_O_bonds": 0}, "structure_from_the_learned_potentials": {"cell_angstrom": [10.5, 10.5, 30.0], "elements": "O Si O Si O O O O O O Si O Si O O O O Si O Si O O O Si O O Si O O O O Si Si Si O O Si O Si O O O O O O O Si Si Si O Si O Si Si O Si O O O O Si O Si Si O O O O O O Si O O Hf O O Hf Hf Hf Hf O Hf O O Hf O Hf Hf Hf Hf O Hf O O O Hf O O Hf Hf O O O O O O O O O O O Hf Hf O O O O O Hf O Hf Hf O Hf Hf O O O Hf O O O O O O O Hf O O O O O O O O V O V O O O O Y V V O V O O O O O O O O O V O O Y", "tags": "01110011101001001010010001100110000011100011000111010000011110111111101121121222211212222111122112211222212212121121222121121112222112111112121111111111111111111111111111", "positions_angstrom": [[3.092, 1.121, 7.688], [9.722, 7.011, 13.987], [5.382, 6.024, 9.771], [5.621, 9.389, 10.821], [2.183, 6.984, 5.896], [3.866, 6.94, 7.937], [1.637, 2.143, 9.767], [9.537, 8.273, 9.866], [2.449, 0.587, 11.718], [9.058, 6.115, 8.606], [2.608, 9.728, 10.803], [5.565, 9.463, 7.529], [1.804, 0.98, 8.653], [0.485, 6.418, 10.785], [3.583, 2.873, 5.874], [0.832, 9.074, 6.535], [8.119, 1.813, 10.67], [8.568, 6.41, 7.095], [1.844, 10.054, 9.427], [7.041, 9.083, 8.091], [3.903, 4.361, 8.171], [0.628, 7.499, 13.383], [1.005, 6.893, 8.208], [4.42, 4.039, 6.656], [9.868, 6.897, 6.206], [6.059, 8.465, 12.028], [7.316, 0.903, 11.745], [9.535, 0.22, 5.527], [8.294, 2.97, 8.156], [0.3, 2.187, 12.099], [4.105, 9.334, 10.353], [8.001, 0.454, 6.06], [0.483, 0.132, 6.262], [3.167, 1.306, 6.082], [6.786, 10.088, 5.322], [8.024, 4.979, 6.473], [3.139, 4.785, 11.67], [7.168, 5.585, 11.71], [8.572, 4.76, 12.004], [7.524, 7.674, 7.337], [7.779, 2.079, 5.881], [0.487, 0.898, 7.708], [6.785, 8.9, 9.686], [9.284, 5.976, 12.785], [7.997, 10.326, 7.589], [5.934, 3.531, 6.863], [3.774, 6.914, 6.293], [8.026, 3.151, 9.763], [1.741, 2.031, 11.39], [2.048, 8.42, 11.529], [7.532, 3.424, 6.805], [4.741, 4.638, 11.894], [3.947, 5.738, 9.044], [5.308, 9.598, 5.932], [4.627, 8.132, 5.581], [0.841, 7.464, 6.684], [4.285, 0.281, 5.515], [6.503, 3.691, 10.04], [5.943, 0.471, 11.015], [9.467, 1.318, 14.16], [9.934, 2.619, 13.4], [4.343, 5.45, 5.828], [10.302, 6.963, 9.364], [5.924, 4.962, 10.855], [9.021, 4.223, 10.532], [2.406, 5.896, 12.58], [2.588, 3.301, 11.898], [2.882, 5.437, 10.193], [8.319, 10.172, 12.121], [1.712, 0.873, 5.45], [1.39, 7.041, 12.014], [9.73, 6.456, 15.49], [3.757, 3.076, 22.672], [6.496, 8.337, 19.33], [5.736, 7.672, 16.018], [8.957, 8.322, 24.626], [8.357, 10.196, 14.27], [10.254, 3.071, 24.254], [2.343, 8.323, 23.153], [5.006, 3.071, 24.256], [6.478, 10.071, 22.864], [6.349, 1.26, 18.555], [4.996, 8.415, 20.591], [9.006, 6.57, 22.668], [9.066, 9.933, 20.513], [8.957, 1.324, 24.626], [10.254, 6.57, 24.254], [10.255, 10.07, 24.255], [7.591, 1.321, 23.15], [1.137, 4.601, 19.191], [2.786, 3.419, 18.76], [3.844, 3.001, 20.385], [5.418, 9.678, 18.092], [9.006, 10.07, 22.669], [3.708, 8.324, 24.63], [6.546, 4.686, 19.338], [9.508, 9.938, 15.953], [3.708, 4.828, 24.63], [2.342, 4.824, 23.154], [3.71, 6.639, 20.527], [2.5, 9.64, 18.872], [0.898, 4.821, 24.676], [3.708, 1.324, 24.629], [8.957, 4.823, 24.627], [1.229, 6.573, 22.865], [7.79, 4.748, 21.027], [9.008, 3.072, 22.668], [6.151, 8.32, 24.674], [0.122, 2.947, 19.338], [6.479, 3.071, 22.865], [10.326, 5.007, 20.738], [5.005, 10.07, 24.255], [4.967, 9.543, 16.213], [7.997, 1.259, 17.201], [6.15, 1.321, 24.677], [10.19, 8.266, 20.309], [1.228, 3.072, 22.867], [1.229, 10.073, 22.866], [7.592, 4.821, 23.151], [7.639, 2.977, 19.159], [2.341, 1.323, 23.155], [9.151, 6.619, 20.533], [2.587, 8.276, 21.12], [7.591, 8.322, 23.151], [3.606, 10.086, 20.593], [3.837, 5.572, 16.375], [4.996, 1.042, 20.14], [3.757, 10.072, 22.671], [5.005, 6.57, 24.254], [6.478, 6.571, 22.864], [3.757, 6.574, 22.67], [4.99, 4.865, 20.573], [4.978, 6.8, 18.632], [0.899, 8.322, 24.678], [5.242, 3.068, 18.757], [2.619, 1.343, 21.028], [9.111, 3.149, 20.561], [2.5, 4.864, 20.9], [8.361, 7.966, 17.449], [0.899, 1.321, 24.678], [3.221, 8.472, 16.625], [6.15, 4.82, 24.676], [7.756, 8.342, 21.045], [2.345, 6.767, 18.867], [8.42, 1.321, 21.09], [0.983, 3.218, 15.952], [0.586, 8.27, 17.296], [5.603, 1.378, 14.71], [4.294, 0.365, 14.534], [8.61, 3.49, 12.97], [6.243, 4.979, 17.172], [7.457, 6.527, 19.312], [4.178, 3.378, 16.837], [5.19, 6.315, 16.947], [9.54, 0.635, 17.19], [8.658, 8.214, 13.784], [9.718, 7.155, 17.153], [1.085, 4.509, 17.006], [6.668, 10.216, 15.272], [9.965, 0.087, 18.722], [2.497, 2.635, 15.653], [9.964, 6.054, 18.441], [0.252, 3.626, 14.383], [5.162, 2.956, 14.731], [5.304, 1.318, 16.688], [6.867, 1.318, 13.287], [2.181, 8.268, 17.959], [7.444, 10.143, 19.338], [0.154, 1.913, 16.707], [8.116, 8.031, 11.507]]}, "structure_after_r2SCAN": {"cell_angstrom": [10.5, 10.5, 30.0], "elements": "O Si O Si O O O O O O Si O Si O O O O Si O Si O O O Si O O Si O O O O Si Si Si O O Si O Si O O O O O O O Si Si Si O Si O Si Si O Si O O O O Si O Si Si O O O O O O Si O O Hf O O Hf Hf Hf Hf O Hf O O Hf O Hf Hf Hf Hf O Hf O O O Hf O O Hf Hf O O O O O O O O O O O Hf Hf O O O O O Hf O Hf Hf O Hf Hf O O O Hf O O O O O O O Hf O O O O O O O O V O V O O O O Y V V O V O O O O O O O O O V O O Y", "tags": "01110011101001001010010001100110000011100011000111010000011110111111101121121222211212222111122112211222212212121121222121121112222112111112121111111111111111111111111111", "positions_angstrom": [[3.092, 1.121, 7.688], [9.847, 6.981, 13.942], [5.415, 5.99, 9.742], [5.666, 9.37, 10.822], [2.183, 6.984, 5.896], [3.866, 6.94, 7.937], [1.689, 2.141, 9.76], [9.571, 8.25, 9.887], [2.498, 0.532, 11.69], [9.058, 6.115, 8.606], [2.664, 9.692, 10.748], [5.565, 9.463, 7.529], [1.804, 0.98, 8.653], [0.521, 6.371, 10.755], [3.583, 2.873, 5.874], [0.832, 9.074, 6.535], [8.184, 1.761, 10.634], [8.568, 6.41, 7.095], [1.856, 10.04, 9.404], [7.041, 9.083, 8.091], [3.903, 4.361, 8.171], [0.71, 7.543, 13.3], [1.005, 6.893, 8.208], [4.42, 4.039, 6.656], [9.868, 6.897, 6.206], [6.075, 8.384, 11.988], [7.433, 0.853, 11.748], [9.535, 0.22, 5.527], [8.294, 2.97, 8.156], [0.411, 2.21, 12.069], [4.172, 9.378, 10.284], [8.001, 0.454, 6.06], [0.483, 0.132, 6.262], [3.167, 1.306, 6.082], [6.786, 10.088, 5.322], [8.024, 4.979, 6.473], [3.211, 4.755, 11.687], [7.263, 5.564, 11.695], [8.666, 4.722, 12.0], [7.524, 7.674, 7.337], [7.779, 2.079, 5.881], [0.487, 0.898, 7.708], [6.826, 8.908, 9.682], [9.401, 5.927, 12.766], [7.997, 10.326, 7.589], [5.934, 3.531, 6.863], [3.774, 6.914, 6.293], [8.061, 3.121, 9.768], [1.844, 2.001, 11.374], [2.186, 8.323, 11.424], [7.532, 3.424, 6.805], [4.814, 4.706, 11.924], [3.947, 5.738, 9.044], [5.308, 9.598, 5.932], [4.627, 8.132, 5.581], [0.841, 7.464, 6.684], [4.285, 0.281, 5.515], [6.547, 3.666, 10.082], [6.023, 0.43, 11.093], [9.676, 1.313, 14.164], [10.101, 2.627, 13.408], [4.343, 5.45, 5.828], [10.314, 6.942, 9.364], [5.984, 4.97, 10.856], [9.078, 4.178, 10.523], [2.4, 5.817, 12.589], [2.759, 3.231, 11.865], [2.922, 5.424, 10.219], [8.437, 10.111, 12.088], [1.712, 0.873, 5.45], [1.457, 6.997, 11.956], [9.936, 6.426, 15.443], [4.198, 2.925, 22.575], [6.916, 8.206, 19.182], [6.072, 7.482, 15.829], [9.398, 8.171, 24.529], [8.634, 10.147, 14.222], [10.695, 2.92, 24.158], [2.784, 8.172, 23.057], [5.447, 2.92, 24.159], [6.918, 9.92, 22.767], [6.749, 1.105, 18.446], [5.404, 8.276, 20.442], [9.447, 6.419, 22.572], [9.467, 9.784, 20.417], [9.398, 1.173, 24.529], [10.695, 6.42, 24.157], [10.696, 9.919, 24.158], [8.032, 1.17, 23.054], [1.54, 4.455, 19.12], [3.19, 3.287, 18.671], [4.245, 2.846, 20.297], [5.866, 9.545, 17.9], [9.447, 9.919, 22.572], [4.149, 8.173, 24.533], [6.952, 4.508, 19.226], [9.905, 9.758, 15.791], [4.148, 4.677, 24.533], [2.782, 4.673, 23.058], [4.125, 6.501, 20.429], [2.928, 9.482, 18.764], [1.339, 4.67, 24.58], [4.148, 1.174, 24.532], [9.398, 4.672, 24.53], [1.67, 6.422, 22.768], [8.195, 4.58, 20.915], [9.448, 2.921, 22.571], [6.592, 8.169, 24.577], [0.565, 2.784, 19.275], [6.92, 2.92, 22.769], [10.721, 4.883, 20.62], [5.446, 9.92, 24.158], [5.307, 9.329, 16.058], [8.369, 1.024, 17.066], [6.591, 1.17, 24.58], [10.59, 8.114, 20.221], [1.669, 2.921, 22.77], [1.67, 9.922, 22.769], [8.033, 4.67, 23.054], [8.072, 2.809, 19.024], [2.782, 1.172, 23.058], [9.526, 6.486, 20.432], [3.007, 8.122, 21.018], [8.032, 8.171, 23.054], [4.014, 9.928, 20.5], [4.143, 5.425, 16.283], [5.4, 0.856, 20.021], [4.198, 9.922, 22.574], [5.446, 6.42, 24.158], [6.918, 6.42, 22.767], [4.198, 6.423, 22.573], [5.397, 4.742, 20.443], [5.322, 6.711, 18.474], [1.34, 8.171, 24.581], [5.645, 2.896, 18.697], [3.041, 1.198, 20.932], [9.523, 2.993, 20.459], [2.918, 4.706, 20.81], [8.681, 7.964, 17.489], [1.34, 1.17, 24.582], [3.57, 8.257, 16.524], [6.591, 4.669, 24.58], [8.163, 8.192, 20.93], [2.718, 6.619, 18.788], [8.86, 1.174, 20.994], [1.283, 3.144, 15.893], [0.947, 8.146, 17.226], [5.811, 1.29, 14.68], [4.547, 0.204, 14.507], [8.756, 3.475, 12.994], [6.542, 4.809, 17.075], [7.803, 6.365, 19.214], [4.527, 3.262, 16.79], [5.511, 6.167, 16.822], [9.931, 0.449, 17.05], [8.746, 8.141, 13.75], [10.019, 7.119, 17.105], [1.388, 4.416, 16.972], [6.946, 10.084, 15.158], [10.341, -0.095, 18.584], [2.796, 2.581, 15.588], [10.274, 5.977, 18.331], [0.492, 3.596, 14.359], [5.312, 2.85, 14.616], [5.683, 1.267, 16.578], [7.083, 1.314, 13.284], [2.553, 8.108, 17.875], [7.818, 10.028, 19.291], [0.476, 1.805, 16.62], [8.141, 7.968, 11.513]]}, "run_times": ["melt and quench of 2 cells with the learned potential PET-MAD, 64 runs (170 atoms): 2,615 to 6,395 s each on 4 vCPUs (AMD EPYC, Intel Xeon).", "r²SCAN relaxation, 128 runs (170 atoms): 99 to 728 s each on 16 vCPUs (AMD EPYC, Intel Xeon).", "HSE06 single point, 4 runs (170 atoms): 606 to 1,028 s each on 16 vCPUs (AMD EPYC, Intel Xeon)."]}